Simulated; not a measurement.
{"property": "formation energy and charge levels of a defect in a 2D semiconductor or insulator", "host": "monolayer WSSe (Janus 2H)", "formula": "WSSe", "defect": "an adatom of Ni on the Se face", "symbol": "Ni_ad", "series": ["Adatoms on the Se face, in monolayer WSSe, with what is put in changing", "Monolayers with Ni as an adatom, with the host changing"], "method": "Plane-wave PAW DFT in our DFT code, on a free-standing monolayer that repeats only in its plane, with no symmetry and no vibrations. r²SCAN+rVV10 made 102 rough relaxations in a cell of 48 sites at one k-point, from different sites, remade bonds, random moves and net spins, and from the lowest neutral shapes among 120 relaxations in the learned potential PET-MAD and in another. r²SCAN+rVV10 relaxed the lowest few at each charge in the main cell of 108 sites at Γ, and HSE06, which has no dispersion here, relaxed the lowest few of those, and each charge's shape at the next. r²SCAN+rVV10 also tried HSE06's lowest. rev-vdW-DF2 relaxed only r²SCAN+rVV10's lowest, or failing that HSE06's. Each of these three functionals has its own lattice, which is held. Forces were brought under 0.025 eV/Å. The charges from −2 to +2 were tried. The screened hybrid is a single point on HSE06's structure. It is r²SCAN with a share of exact exchange that follows the sheet's calculated screening, from 7% at short range to 100% at long range. Spin–orbit coupling is only in the values that name it, which are single points with any moment along the normal. Each listed charge's lowest state in the main cell was tested by our DFT code's search for lower electronic states. A charged cell is corrected to a lone defect by our own form of the dielectric-slab correction (after Komsa and others, Phys. Rev. X 4, 031044), with r²SCAN+rVV10's static polarisabilities and the far atoms' potentials.", "lab_check_and_known_error": "This kind missed its lab check for levels, sites and ionisation energies, and passed it for the type of doping. The levels were measured by tunnelling in Mo and W dichalcogenides on substrates, while these sheets are free, and are themselves uncertain by 0.1 to 0.35 eV. With spin–orbit shifts added, HSE06's one-electron levels missed 21 measured depths by 0.30 eV on average (14% of the gap, against a mark of 10%), mostly by being shallower, and ordered 87% of clearly different pairs rightly. Its charge transition levels missed 12 by 0.29 eV (15%), the screened hybrid's by 0.27 (14%), and both ordered only 55% rightly. HSE06 had the measured type of doping in 24 of 26 cases, and the site, shape or spin in 10 of 14, some of them measured on thicker crystals, and two hosts' ionisation energies missed by 3% on average. Before doubtful measurements were set aside those were 25 of 29, 10 of 15 and, for three hosts, 6%. No formation energy was checked against a measurement. In r²SCAN+rVV10, and mostly in Mo and W dichalcogenides, a cell about twice as large moved formation energies and levels by 0.02 eV on average (under 1% of the mean energy or gap), though a shallow carrier's can move by 0.2. In that functional VASP repeated 49 formation energies to 0.02 eV on average (0.7% of their mean size), and 99 levels to under 0.01 eV (0.3% of the gap). In 59 cases from across this kind, a search with three times the starts found an HSE06 state that was over 0.1 eV lower (4% of a typical gap) at 10 of 195 charges, by up to 0.85 eV, though at none in a Mo or W dichalcogenide.", "definitions": "A defect counts as named while its guests stay near their sites and no other atom leaves its own by most of a bond. Other defects of the same atoms, such as swaps, weren't searched in full. Charge transition levels are thermodynamic, between the lowest shapes and spins found at each charge, and include the weakly screened energy of charging a sheet in vacuum. Of the band gaps, only the screened hybrid's and G₀W₀'s have that energy too, so a level just beyond another method's edge (a negative depth) can be inside a free sheet's gap. The screened hybrid's depths can be a few tenths of an eV too large, as its gap is mostly wider than G₀W₀'s and lacks spin–orbit coupling. A substrate or a dielectric would narrow the gap, and make donors and acceptors shallower. A carrier spreads over the cell if its mean weight on the outer half of the atoms is over 60% of that on all. A charge that is only such a carrier isn't counted, and a method that doesn't hold a charge has no value for its levels. A defect that is positive at mid-gap acts as a donor, and one that is negative as an acceptor, while a neutral one may still be a deep trap. There two charges are given where a level lies within 0.1 eV, and a neutral defect's spread carrier counts as given up. The screening length is 2π times the in-plane polarisability. One-electron levels are Kohn–Sham eigenvalues above that method's valence band, aligned by the far atoms with no charge correction. They're among the ten bands on either side of the last filled one, less those that spread over the cell. Without spin or spin–orbit coupling each holds two electrons. HSE06's solid reservoirs have r²SCAN+rVV10's cells, which are scaled to its own minimum unless they hold layers, chains or molecules. In a limit that is rich in one of the host's elements, the monolayer sets the other's, and no further compound is considered. A method in which the monolayer is unstable against its elements has no such limits. Heights count from the bent sheet, and nearest atoms are in Å from the defect's middle, with z along the normal. Moments are Hirshfeld's. A small v is a vacancy.", "notes": ["The functionals differ over magnetic metals, and HSE06 suits them least, so formation energies from metallic Ni are less sure, though the levels don't rest on that. In HSE06, r²SCAN+rVV10 and rev-vdW-DF2 that metal has 0.9, 0.7 and 0.6 μB, and a cohesion of 3.4, 4.8 and 4.9 eV an atom.", "At the charge +2, HSE06 didn't hold a further hole at the defect.", "At the charge -2, HSE06 didn't hold a further electron at the defect."], "host_values": {"vacuum": "Energies count from the mean of the two faces' vacuum levels. In HSE06 that of the S face, at positive z, lies 0.74 eV above the Se face's.", "lattice_constants_Å": {"HSE06": [3.222], "r²SCAN+rVV10": [3.234], "rev-vdW-DF2": [3.238]}, "bonds_in_HSE06_Å": {"W–S": [2.41], "W–Se": [2.52]}, "band_gap_eV": {"HSE06": 2.24, "screened hybrid": 2.76, "r²SCAN+rVV10": 1.85, "rev-vdW-DF2": 1.74, "r²SCAN+rVV10 with spin–orbit coupling": 1.58, "G₀W₀ from r²SCAN, on HSE06's structure": 2.54}, "valence_band_from_the_vacuum_eV": {"HSE06": -5.82, "screened hybrid": -6.12, "r²SCAN+rVV10": -5.67, "rev-vdW-DF2": -5.64, "r²SCAN+rVV10 with spin–orbit coupling": -5.43}, "static_screening_length_in_r²SCAN+rVV10_Å": 41.2, "formation_energy_eV_per_formula_unit": {"HSE06": -2.31, "r²SCAN+rVV10": -2.05, "rev-vdW-DF2": -1.95}}, "formation_energy_when_neutral_eV": {"from fcc Ni": {"HSE06": 2.13, "r²SCAN+rVV10": 2.36, "rev-vdW-DF2": 2.19}}, "energy_released_as_the_free_neutral_atom_joins_the_sheet_eV": {"HSE06": 1.24, "r²SCAN+rVV10": 2.49, "rev-vdW-DF2": 2.69}, "charge_with_the_Fermi_level_at_mid_gap": {"HSE06": "0", "screened hybrid": "0", "r²SCAN+rVV10": "0", "rev-vdW-DF2": "0"}, "charges_stable_within_the_gap": {"HSE06": [1, 0], "screened hybrid": [1, 0]}, "charge_transition_levels": [{"transition": "(+1/0)", "from_the_vacuum_eV": {"HSE06": -5.16, "screened hybrid": -5.65, "r²SCAN+rVV10": -5.8, "rev-vdW-DF2": -5.93, "r²SCAN+rVV10 with spin–orbit coupling": -5.78}, "above_the_valence_band_eV": {"HSE06": 0.65, "screened hybrid": 0.47, "r²SCAN+rVV10": -0.13, "rev-vdW-DF2": -0.29, "r²SCAN+rVV10 with spin–orbit coupling": -0.35}, "below_the_conduction_band_eV": {"HSE06": 1.59, "screened hybrid": 2.3, "r²SCAN+rVV10": 1.98, "rev-vdW-DF2": 2.03, "r²SCAN+rVV10 with spin–orbit coupling": 1.93}}, {"transition": "(0/-1)", "from_the_vacuum_eV": {"HSE06": -3.24, "screened hybrid": -3.34, "r²SCAN+rVV10": -3.45, "rev-vdW-DF2": -3.65, "r²SCAN+rVV10 with spin–orbit coupling": -3.48}, "above_the_valence_band_eV": {"HSE06": 2.57, "screened hybrid": 2.78, "r²SCAN+rVV10": 2.22, "rev-vdW-DF2": 1.99, "r²SCAN+rVV10 with spin–orbit coupling": 1.94}, "below_the_conduction_band_eV": {"HSE06": -0.34, "screened hybrid": -0.01, "r²SCAN+rVV10": -0.37, "rev-vdW-DF2": -0.25, "r²SCAN+rVV10 with spin–orbit coupling": -0.36}}], "agreement_of_the_methods": "HSE06, r²SCAN+rVV10 and rev-vdW-DF2 agree on the sign of the formation energy from the elements, and span 0.23 eV, or 10% of the largest. HSE06, screened hybrid, r²SCAN+rVV10 and rev-vdW-DF2 agree on its charge at mid-gap. From the vacuum, the 4 functionals' (+1/0) levels span 0.77 eV, or 34% of HSE06's gap. From the vacuum, the 4 functionals' (0/-1) levels span 0.41 eV, or 18% of HSE06's gap.", "states": [{"charge": 1, "method": "HSE06", "net_spin_μB": 1, "structure": "One Ni lies 1.30 Å beyond the sheet's outer plane of atoms, in line with a site of W along the normal, with 3 Se at 2.34 (×2) and 2.36 Å and 1 W at 2.95 Å.", "largest_moments_μB": ["Ni 0.94"], "Bader_charges_e": ["Ni +0.53"], "one_electron_levels_in_the_gap_eV": {"HSE06": ["1.74: up, empty, 35% on Ni, 35% on W, 20% on Se, 9% on S", "1.84: down, empty, 37% on W, 33% on Ni, 20% on Se, 10% on S", "1.87: down, empty, 42% on Ni, 32% on W, 18% on Se, 8% on S"], "r²SCAN+rVV10 with spin–orbit coupling": ["0.09: empty", "1.20: empty", "1.30: empty", "1.58: empty"]}, "charge_correction_eV": 0.84, "nearest_atoms": ["Ni 0.00 0.00 -2.95", "Se -1.70 -0.94 -1.67", "Se 1.71 -0.94 -1.67", "Se 0.00 1.98 -1.68", "W 0.00 0.03 0.00"]}, {"charge": 0, "method": "HSE06", "net_spin_μB": 0, "structure": "One Ni lies 1.00 Å beyond the sheet's outer plane of atoms, in line with a site of W along the normal, with 3 Se at 2.20 Å and 1 W at 2.64 Å.", "Bader_charges_e": ["Ni +0.13"], "one_electron_levels_in_the_gap_eV": {"HSE06": ["0.03: filled, 43% on W, 24% on Ni, 18% on S, 15% on Se"], "r²SCAN+rVV10 with spin–orbit coupling": []}, "nearest_atoms": ["Ni 0.00 0.00 -2.66", "Se -1.72 -0.99 -1.71", "Se 0.00 1.98 -1.71", "Se 1.72 -0.99 -1.71", "W 0.00 0.00 -0.03", "Se -3.24 1.87 -1.65", "Se 0.00 -3.74 -1.65", "Se 3.24 1.87 -1.65"], "next_states_found": [{"higher_by_eV": {"HSE06": 0.55}, "net_spin_μB": 2, "structure": "One Ni lies 1.56 Å beyond the sheet's outer plane of atoms, in line with a site of W along the normal, with 3 Se at 2.43 (×2) and 2.46 Å and 1 W at 3.22 Å."}]}, {"charge": -1, "method": "HSE06", "net_spin_μB": 1, "structure": "One Ni lies 1.06 Å beyond the sheet's outer plane of atoms, in line with a site of W along the normal, with 3 Se at 2.20 Å and 1 W at 2.70 Å.", "largest_moments_μB": ["Ni 0.23", "W 0.20"], "Bader_charges_e": ["Ni +0.03"], "one_electron_levels_in_the_gap_eV": {"HSE06": ["0.01: up, filled, 42% on W, 26% on Ni, 18% on S, 14% on Se", "0.17 (×2): up, filled, 46% on Ni, 32% on W, 15% on Se, 8% on S", "2.07: up, filled, 51% on W, 19% on Se, 18% on Ni, 12% on S", "0.25 (×3): down, filled, 46% on Ni, 30% on W, 16% on Se, 8% on S"], "r²SCAN+rVV10 with spin–orbit coupling": ["0.15 (×2): filled", "0.19: filled", "0.24 (×2): filled", "1.51: filled"]}, "charge_correction_eV": 0.77, "nearest_atoms": ["Ni 0.00 0.00 -2.72", "Se 0.00 1.96 -1.73", "Se 1.70 -0.98 -1.73", "Se -1.70 -0.98 -1.73", "W 0.00 0.00 -0.02", "Se 3.24 1.87 -1.66", "Se -3.24 1.87 -1.66", "Se 0.00 -3.74 -1.66"]}], "lowest_neutral_shapes_of_the_search": [{"method": "r²SCAN+rVV10, roughly, in the small cell", "above_the_lowest_eV": 0.0, "net_spin_μB": 0, "structure": "One Ni lies 0.96 Å beyond the sheet's outer plane of atoms, in line with a site of W along the normal, with 3 Se at 2.19 Å and 1 W at 2.62 Å."}, {"method": "r²SCAN+rVV10, roughly, in the small cell", "above_the_lowest_eV": 0.59, "net_spin_μB": 0, "structure": "One Ni lies 0.35 Å beyond the sheet's outer plane of atoms, in a hollow, with 3 Se at 2.13 Å and 3 W at 2.74 Å."}, {"method": "r²SCAN+rVV10, roughly, in the small cell", "above_the_lowest_eV": 1.09, "net_spin_μB": 2, "structure": "One Ni lies 1.29 Å beyond the sheet's outer plane of atoms, in line with a site of W along the normal, with 3 Se at 2.31 (×2) and 2.33 Å and 1 W at 2.95 Å."}, {"method": "r²SCAN+rVV10, roughly, in the small cell", "above_the_lowest_eV": 1.36, "net_spin_μB": 2, "structure": "One Ni lies 1.62 Å beyond the sheet's outer plane of atoms, in a hollow, with 3 Se at 2.44 and 2.46 (×2) Å."}], "run_times": ["r²SCAN+rVV10 single point in our DFT code (48 atoms): 16 s on 4 vCPUs (AMD EPYC).", "r²SCAN+rVV10 rough relaxations of the search, up to eight in turn, in our DFT code, 18 runs (49 atoms): 81 to 4,959 s each on 4 vCPUs (AMD EPYC 9755).", "relaxations with a learned potential, and not DFT (49 atoms): 6 s on one shared H100.", "relaxations with the learned potential PET-MAD, and not DFT (49 atoms): 103 s on 16 vCPUs (AMD EPYC).", "r²SCAN+rVV10 single point in our DFT code, 5 runs (108 to 109 atoms): 33 to 180 s each on 16 vCPUs (AMD EPYC, AMD EPYC 9755, Intel Xeon 6975P-C).", "r²SCAN+rVV10 relaxation in our DFT code, 9 runs (109 atoms): 88 to 329 s each on 16 vCPUs (AMD EPYC 9755, Intel Xeon 6975P-C, Intel Xeon Platinum 8488C).", "HSE06 single point in our DFT code (108 atoms): 14 s on one H200.", "HSE06 relaxation in our DFT code, 9 runs (109 atoms): 14 to 32 s each on one H100.", "HSE06 search for a lower electronic state in our DFT code, 3 runs (109 atoms): 51 to 79 s each on one H100.", "r²SCAN+rVV10 search for a lower electronic state in our DFT code, 3 runs (109 atoms): 443 to 702 s each on 16 vCPUs (AMD EPYC 9755, Intel Xeon 6975P-C).", "screened hybrid single point in our DFT code (108 atoms): 34 s on one H200.", "screened hybrid single point with a search for a lower electronic state in our DFT code, 3 runs (109 atoms): 39 to 180 s each on one H100.", "rev-vdW-DF2 single point in our DFT code (108 atoms): 26 s on 16 vCPUs (AMD EPYC).", "rev-vdW-DF2 relaxation with a search for a lower electronic state in our DFT code, 3 runs (109 atoms): 106 to 325 s each on 16 vCPUs (AMD EPYC 9755, Intel Xeon 6975P-C, Intel Xeon Platinum 8488C).", "r²SCAN+rVV10 spin–orbit single point in our DFT code (108 atoms): 15 s on one H200.", "r²SCAN+rVV10 spin–orbit single point with a search for a lower electronic state in our DFT code, 3 runs (109 atoms): 32 to 62 s each on one H100."]}